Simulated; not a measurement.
{"formula": "TiB2", "space_group": "P6/mmm", "property": "relaxed structure and ground state", "method": {"name": "PBE0", "program": "dft", "in_general": "The crystal is relaxed with density functional theory in a plane-wave PAW code, using PBE0, a hybrid functional with a quarter of exact exchange, with spin. DFT starts from a learned potential's guess (PET-MAD or PET-OMat) where that lies near the starting structure, and from the starting structure too where the guess goes far. A few collinear magnetic orders are tried wherever a moment survives, and the relaxation keeps the starting symmetry unless such an order lowers it. All this is at 0 K, for perfectly ordered crystals, without zero-point energy, spin–orbit coupling, a Hubbard U or long-range dispersion forces. Here r²SCAN relaxes each crystal first and searches its magnetic orders. PBE0 then relaxes it again on a coarser k-mesh, and its energy is corrected to the usual mesh by the change that r²SCAN shows between the two. In HSE06, where we tested it, that leaves an error of about 2 meV per atom in an insulator, and up to 20 in a metal. Where both functionals give a crystal no moments and a gap of over 0.15 eV, and r²SCAN shows that the coarser mesh displaces its structure, that is corrected in the same way."}, "notes": ["PBE0 began from r²SCAN's result, and ran on a coarser k-mesh. Its energy is corrected to the usual mesh by the change that r²SCAN shows between the two, which in a metal leaves it uncertain by 5 to 20 meV per atom."], "values": {"volume_Å3_per_atom": 8.38, "density_g_per_cm3": 4.59, "band_gap_eV": 0.0, "magnetic_order": "none"}, "structure": {"cell": {"a": 3.012, "c": 3.2}, "sites": [["Ti", "1a", 0, 0, 0], ["B", "2d", "1/3", "2/3", 0.5]], "relaxed_in": "PBE0", "starting_structure": "a measured one from the Crystallography Open Database", "before_relaxation": {"space_group": "P6/mmm", "cell": {"a": 3.029, "c": 3.228}, "sites": [["Ti", "1a", 0, 0, 0], ["B", "2d", "1/3", "2/3", 0.5]]}}, "measured": ["Measured at an unlisted temperature: a = 3.029 Å and c = 3.228 Å (Möhr et al., Zeitschrift für anorganische und allgemeine Chemie, 1996; COD 2002799). The relaxed volume is 2.0% smaller."], "notes_on_the_results": {"notes": ["Relaxed TiB₂: space group P6/mmm, 3 atoms in the primitive cell, 8.38 Å³ per atom, 4.59 g/cm³", "Neighbours: Ti has 12 B at 2.36 Å and 8 Ti (6 at 3.01 and 2 at 3.20 Å). B has 3 B at 1.74 Å and 6 Ti at 2.36 Å.", "Formation energy: −1.158 eV per atom, from ω-Ti (space group P6/mmm; PBE0 puts this form 12 meV per atom lower than hcp Ti) and α-rhombohedral B (space group R-3m).", "Magnetism: no moments. No lower state with moments came from a search in r²SCAN, or from a start with high spins in PBE0.", "r²SCAN had relaxed the crystal to 8.51 Å³ per atom.", "Band gap (PBE0): none, so it is a metal."]}, "run_times": {"this_calculation": ["r²SCAN single point, 6 runs (3 atoms): from 1 s (10×10×10 k-mesh) to 12 s (1,584 k-points, spin-polarised, light settings) on 4 vCPUs, summing to 28 s.", "r²SCAN relaxation, 2 runs (3 atoms, 5 steps): 14 s (12×12×12 k-mesh) and 18 s (10,164 k-points) on 4 vCPUs.", "PBE0 single point, 3 runs (3 atoms, 10×10×10 k-mesh): from 28 s (spin-polarised) to 47 s on 16 vCPUs (AMD EPYC), summing to 1.7 min.", "PBE0 relaxation (3 atoms, 10×10×10 k-mesh, 5 steps): 98 s on 16 vCPUs (AMD EPYC).", "Together these used 58 vCPU-minutes."]}}